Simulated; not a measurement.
{"formula": "LaMg3Ir2", "space_group": "C2/m", "property": "orbital make-up of the electronic states", "method": {"name": "r²SCAN, with Löwdin's projections of the states", "program": "our DFT code", "known_error": "In our tests on 61 crystals, our DFT code and VASP agreed within 0.05 eV on a centre and 1 point on a share nine times in ten, but another choice of orbitals often changes a share by 10 to 60% of itself, and typically moves a centre by 0.1 eV, or by 0.3 for an early metal's d and 0.7 for a metal's p."}, "notes": ["Our DFT code projects the states on free atoms' orbitals, made orthogonal by Löwdin's method, and our own script averages over energy, so counts and shares are approximate.", "A shell's centre is the mean energy of the middle 80% of its filled states, over all its element's atoms, and its marks are the means around their 10% and 90% points. Its count includes its share of the bonds, so a formally empty shell has one too.", "Energies are from the Fermi level, and states are counted down to −12 eV, or −17 for La 5d. A shell may have gaps between its marks, so its centre is a mean and needn't be a level. Weight in a distant band can pull a mark far out, and the centre too.", "Densities of states are of both spins, and are converged to about 5%, except beside narrow peaks and in dips. Those at the Fermi level are averaged over about 0.1 eV, so beside a steep edge they take in its tail.", "The d shell of La is wide enough to take in part of the neighbours' states, so its weight in the filled states and at the Fermi level can be too high.", "The f shell of La is empty in the free atom, so its count is mixed in from other states, and its weight in the filled states and at the Fermi level depends much on the projection.", "These states are calculated without spin–orbit coupling, which would split Ir 5d."], "caution": "Some of these results are doubtful; see the notes after them.", "structure": {"cell": {"a": 16.422, "b": 4.163, "c": 8.473, "beta": 120.64}, "sites": [["La", "4i", 0.1458, 0, 0.2196], ["Mg", "4i", 0.0415, 0, 0.7115], ["Mg", "4i", 0.3193, 0, 0.0907], ["Mg", "4i", 0.3912, 0, 0.4895], ["Ir", "4i", 0.2066, 0, 0.7222], ["Ir", "4i", 0.496, 0, 0.1436]], "relaxed_in": "r²SCAN", "starting_structure": "a calculated one from the Alexandria database"}, "values": {"filled_shells": {"La 5d": {"electrons_per_atom": 2.3, "centre_eV": -2.47, "lower_mark_eV": -4.4, "upper_mark_eV": -0.6}, "La 4f": {"electrons_per_atom": 0.2, "centre_eV": -1.76, "lower_mark_eV": -3.2, "upper_mark_eV": -0.5}, "Ir 5d": {"electrons_per_atom": 8.5, "centre_eV": -2.27, "lower_mark_eV": -3.6, "upper_mark_eV": -1.2}}, "states_at_the_fermi_level_per_eV_per_atom": 0.37, "mean_states_per_eV_per_atom_in_ranges_from_the_fermi_level": {"−1.5 to 0 eV": 0.61, "−0.3 to 0 eV": 0.35, "0 to 0.3 eV": 0.42, "0 to 1.5 eV": 0.51}, "shares_at_the_fermi_level_percent": {"Ir 5d": 30, "La 5d": 21, "La 4f": 2, "the rest": 46}, "states_at_the_fermi_level_per_eV_per_atom_of_its_element": {"La 5d": 0.47, "La 4f": 0.051, "Ir 5d": 0.34}}, "ground_state": {"method": "r²SCAN", "program": "our DFT code", "energy_above_hull_meV_per_atom": 62, "magnetic_order": "none"}, "notes_on_the_results": {"notes": ["Within 1.5 eV of the Fermi level the density of states, per eV and atom and averaged over about 0.1 eV, is highest (1.49) at −1.40 eV. It stays above half of that from −2.98 to −1.18 eV, which reaches beyond those 1.5 eV. Within 1.5 eV of the Fermi level it is lowest (0.30) at −0.30 eV.", "The rest of the states lies in shells that aren't named, such as most elements' outer s, or in no orbital, as between the atoms. At the Fermi level it is so large that the named shells are a poor description. Most metals' empty p shells aren't projected on, so their neighbours' counts and shares take in part of that weight."]}, "run_times": {"this_property": ["Our DFT code, r²SCAN single point with density of states (12 atoms, 405 k-points, 2,601-point k-mesh for the density of states): 3.3 min on 16 vCPUs (Intel Xeon)."]}}